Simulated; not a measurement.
{"formula": "MnRh3Al4", "space_group": "Pmmm", "property": "relaxed structure and formation energy", "method": {"name": "r²SCAN", "program": "dft", "known_error": "On magnetic metals in our tests, it missed measured formation enthalpies by 0.08 eV per atom and volumes by 2% on average. Its competing phases and elements may have used one too. Put on one zero, their energies agreed within 0.13 meV per atom in nine of ten, but about one magnetic run in fifty ended in another state."}, "notes": ["A learned potential took the relaxation's first steps, and DFT finished it. No distortion of lower symmetry was looked for, except any that an order of spins or orbitals brings, so the crystal may be unstable against one.", "The hull is built from a list of measured and predicted phases of these elements, in the same method. Most of those were relaxed by a learned potential and then loosely by DFT, which in a few left the potential's cell as it was.", "In our tests the cohesive energies of 22 transition metals missed by 0.4 eV per atom on average, and a compound carries its elements' errors in proportion.", "The states at the Fermi level are averaged over about 0.1 eV.", "A label such as Rh1 counts that element's sites, in the structure's order.", "The formation energy is relative to antiferromagnetic δ-Mn (lower in r²SCAN than its usual form), fcc Rh and fcc Al.", "Our list of phases has no other structure of this formula, so none was compared.", "r²SCAN can give a metal moments that are too large, or that the real one lacks, and can choose the wrong order."], "values": {"formation_energy_eV_per_atom": -0.917, "energy_above_hull_meV_per_atom": 39, "cohesive_energy_eV_per_atom": 5.16, "band_gap_eV": 0.0, "states_at_fermi_level_per_eV_per_atom": 0.35, "unenhanced_sommerfeld_coefficient_mJ_per_K2_per_mol_of_atoms": 0.83, "density_g_per_cm3": 7.33, "volume_Å3_per_atom": 13.36, "magnetic_order": "antiferromagnetic", "kind_of_order_is_decided_in_this_method": true, "net_moment_μB_per_formula_unit": 0.0, "dimensions_of_bonding": 3, "is_polar": false, "nearest_neighbours_Å": {"Rh–Al": 2.56, "Mn–Al": 2.59}, "neighbours": {"Mn": "8 Al (4 at 2.59 and 4 at 2.62 Å), 4 Rh at 2.97 Å and 2 Mn at 2.99 Å", "Rh1": "8 Al (4 at 2.56 and 4 at 2.59 Å) and 6 Rh (2 at 2.99 and 4 at 3.00 Å)", "Rh2": "8 Al (2 at 2.58, 4 at 2.59 and 2 at 2.61 Å), 2 Mn at 2.97 Å and 4 Rh (2 at 2.99 and 2 at 3.00 Å)", "Al1": "4 Rh at 2.58 Å, 4 Mn at 2.59 Å and 6 Al (2 at 2.99 and 4 at 3.01 Å)", "Al2": "8 Rh (4 at 2.59 and 4 at 2.61 Å) and 6 Al (4 at 2.96 and 2 at 2.99 Å)", "Al3": "6 Rh (2 at 2.56 and 4 at 2.59 Å), 2 Mn at 2.62 Å and 6 Al (2 at 2.96, 2 at 2.99 and 2 at 3.01 Å)"}, "lowest_mixture_of_other_formulas": [{"formula": "RhAl", "space_group": "Pm-3m", "share_of_atoms": 0.75, "formation_energy_eV_per_atom": -1.167, "structure_is_from": "the Materials Project"}, {"formula": "MnAl", "space_group": "P4/mmm", "share_of_atoms": 0.25, "formation_energy_eV_per_atom": -0.324, "structure_is_from": "the Materials Project"}], "energy_above_that_mixture_meV_per_atom": 39}, "structure": {"cell": {"a": 2.992, "b": 4.22, "c": 8.463}, "sites": [["Mn", "1a", 0, 0, 0], ["Rh", "1c", 0, 0, 0.5], ["Rh", "2r", 0, 0.5, 0.2478], ["Al", "1f", 0.5, 0.5, 0], ["Al", "1h", 0.5, 0.5, 0.5], ["Al", "2s", 0.5, 0, 0.254]], "relaxed_in": "r²SCAN", "before_relaxation": {"source": "a calculated one from the Alexandria database", "space_group": "Pmmm", "cell": {"a": 2.958, "b": 4.24, "c": 8.488}, "sites": [["Mn", "1a", 0, 0, 0], ["Rh", "1c", 0, 0, 0.5], ["Rh", "2r", 0, 0.5, 0.2505], ["Al", "1f", 0.5, 0.5, 0], ["Al", "1h", 0.5, 0.5, 0.5], ["Al", "2s", 0.5, 0, 0.2451]]}}, "notes_on_the_results": {"notes": ["The relaxed crystal is itself among the listed phases, one from Alexandria."]}, "run_times": {"relaxation_and_ground_state": ["The learned potential PET-OMat, first guess at the structure, which DFT may not use (8 atoms): 7 s on 4 vCPUs (Intel Xeon).", "r²SCAN single point, 17 runs (8 atoms): from 10 s (80 k-points, spin-polarised) to 20 s (448 k-points, spin-polarised, light settings) on 4 vCPUs (AMD EPYC), summing to 4.4 min.", "r²SCAN single point, 20 runs (spin-polarised): from 9 s (16 atoms, 216 k-points, light settings) to 30 s (32 atoms, 120 k-points, light settings) on 16 vCPUs (AMD EPYC), summing to 5.3 min.", "r²SCAN relaxation, 7 runs (spin-polarised): from 12 s (8 atoms, 378 k-points, 6 steps) to 83 s (32 atoms, 120 k-points, 10 steps) on 16 vCPUs (AMD EPYC), summing to 3.6 min.", "r²SCAN single point, 2 runs (spin-polarised, light settings): 15 s (16 atoms, 240 k-points) and 42 s (32 atoms, 128 k-points) on 16 vCPUs (AMD EPYC).", "r²SCAN single point with band energies (16 atoms, 420 k-points, bands at 219 k-points, spin-polarised): 43 s on 16 vCPUs (AMD EPYC).", "Together these used 3.1 vCPU-hours."]}}